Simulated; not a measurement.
{"formula": "Ba2CaPd3O6", "space_group": "Fmmm", "property": "point defect", "of": {"defect": "Ba on Ca's site"}, "method": {"name": "DD-RSH-CAM supercell at one k-point, with the atoms held where r²SCAN left them after a search in PBEsol, and corrected for its size", "program": "VASP 6.6.1, with our DFT code for the band gap and the permittivities, and pydefect 0.10.1 for the correction"}, "notes": ["Charges from +2 to −2 were calculated, in a supercell of 96 atoms whose images lie 11.5 Å apart. There, at one mean-value k-point, away from Γ, VASP relaxed 15 defect structures with PBEsol, and then, with r²SCAN, the best at each charge that the defect held. A relaxation stops, often at its first step in the second functional, once it is predicted to gain under 4 meV more in the first or 8 meV in the second, and that gain is counted. One that runs out of steps may have up to 50 meV left. The size correction (after Kumagai and Oba) uses a static permittivity of 12 to 67 by axis.", "VASP then ran DD-RSH-CAM on four of the defect's structures and on the perfect cell, with the atoms held. Those are the states that were stable in r²SCAN or might become so, and the hybrid hasn't tested any other charge. The valence-band top is the perfect cell's highest level, moved by r²SCAN's step from its k-point to the true top, and the gap of 4.1 eV is DD-RSH-CAM's by our DFT code. DD-RSH-CAM's share of exact exchange falls from 100% at short range to 19% at long range, which is the inverse of the crystal's electronic permittivity, and is half way between at 0.3 Å. Where a band edge is made of d levels whose shell isn't full, DD-RSH-CAM's gap can be far too wide: by 1 to 3 eV in the monoxides from MnO to NiO (Liu et al., 2020, J. Phys.: Condens. Matter 32, 015502). In our tests it is 0.7 eV too wide in TiO₂, whose shell is empty, and in LiCoO₂, whose cobalt has no moment, it is 6.5 eV where HSE06 gives 4.2.", "An electron that might trap itself beside it wasn't sought. Only the nearest neighbours are listed, so longer bonds may be left out.", "The remaining notes are on the crystal's structure and ground state.", "In our tests on compounds of Rh, Ir, Pd, Pt or Au with oxygen or a halogen, the gap in r²SCAN was typically 30 to 50% narrower than HSE06's, which may itself be too wide."], "caution": "Some of these results are doubtful; see the notes after them.", "structure": {"cell": {"a": 8.768, "b": 11.472, "c": 15.015}, "sites": [["Ba", "8f", 0.25, 0.25, 0.25], ["Ba", "8h", 0, 0.2319, 0], ["Ca", "8i", 0, 0, 0.3291], ["Pd", "8g", 0.3257, 0, 0], ["Pd", "16n", 0.1584, 0, 0.1516], ["O", "16m", 0, 0.1175, 0.1947], ["O", "32p", 0.1875, 0.1171, 0.3986]], "relaxed_in": "r²SCAN", "starting_structure": "a measured one from the Crystallography Open Database"}, "values": {"host_band_gap_eV": 4.09, "stable_charges": null, "transition_levels": [{"charges": "+1/0", "above_valence_band_eV": null, "below_conduction_band_eV": null}, {"charges": "0/-1", "above_valence_band_eV": null, "below_conduction_band_eV": null}]}, "ground_state": {"method": "r²SCAN", "program": "our DFT code", "energy_above_hull_meV_per_atom": 0, "magnetic_order": "none"}, "notes_on_the_results": {"notes": ["The study in r²SCAN has these doubts. At a charge of −1, but for the move of the conduction-band bottom to HSE06's, electrons are bound hardly more deeply than in the perfect crystal, if at all, and may lie on the host. So that charge isn't counted. A hole traps itself beside it by 0.34 eV, and in the perfect crystal by perhaps 0.30 eV, so the defect hardly binds it, and the energy and levels at a charge of +1 aren't counted. Whether a charge more negative than 0 is stable isn't known, since that turns on an energy that this method can't give. The hybrid ran only on its structures, so a level beside a charge of +1 and −1 isn't settled here either.", "As the Fermi level rises through the gap, the defect's charge seems to go from +1 to 0, then −1. (+1/0) isn't settled, and came out 0.77 eV above the valence-band top and 3.32 eV below the conduction-band bottom. (0/−1) isn't settled, and came out 2.76 eV above the valence-band top and 1.33 eV below the conduction-band bottom.", "Counting from the valence-band top, the study from r²SCAN's energies, in HSE06's gap of 3.1 eV, has (+1/0) at 0.34 eV; (0/−1) at 2.20 eV. That puts (+1/0) 2.72 eV and (0/−1) 0.86 eV below HSE06's conduction-band bottom. That study's energy at a charge of +1 isn't plain r²SCAN's, whose self-interaction tends to spread a carrier. The trapped hole's energy is taken from its orbital, as calculated in the same structure without that carrier. Not all of that study's levels are settled.", "At a charge of 0, it has 6 O at 2.64 to 2.70 Å and 6 Pd at 3.12 Å, where Ca had 6 O at 2.37 to 2.43 Å and 6 Pd at 3.00 Å. At a charge of −1, with one unpaired electron and 67% of the atoms' spin on one Pd, it has 6 O at 2.64 to 2.71 Å and 6 Pd at 3.08 to 3.16 Å, where Ca had 6 O at 2.37 to 2.43 Å and 6 Pd at 3.00 Å. At a charge of +1, with one unpaired electron and 70% of the atoms' spin on two Pd, it has 6 O at 2.64 to 2.71 Å and 6 Pd at 3.12 to 3.17 Å, where Ca had 6 O at 2.37 to 2.43 Å and 6 Pd at 3.00 Å.", "With self-interaction taken out, the study in r²SCAN traps a hole 0.34 eV from the valence-band top, at a charge of +1. Methods can differ by half an eV or more on such a carrier, even on one structure."], "on_the_method": {"known_error": "This sort of defect wasn't checked systematically, but donors' levels deeper than 0.1 eV were 0.4 eV from measured ones on average, and anion vacancies' 0.2 eV."}}, "run_times": {"this_property": ["Our DFT code, r²SCAN DFPT permittivity and Born charges with their ground state (24 atoms, 45 k-points, further k-points of its own for the field's response): 39 s on 16 vCPUs (AMD EPYC).", "Our DFT code, RPA@r²SCAN dielectric matrix at one q-point with its ground state (24 atoms, 2 k-points, 1,575 empty bands, 150 eV screening cutoff): 1.8 min on 16 vCPUs (Intel Xeon).", "Our DFT code, DD-RSH-CAM single point (24 atoms, 32 k-points): 2.8 min on 16 vCPUs (Intel Xeon).", "Our DFT code, DD-RSH-CAM's screened stand-in single point with band energies (24 atoms, 32 k-points, bands at 5 k-points): 7.0 min on 16 vCPUs (Intel Xeon).", "Our DFT code, r²SCAN single point (24 atoms, 32 k-points): 20 s on 4 vCPUs (Intel Xeon).", "Our DFT code, HSE06 single point with band energies (24 atoms, 32 k-points, bands at 5 k-points): 2.7 min on 16 vCPUs (AMD EPYC).", "Our DFT code, r²SCAN single point with band energies (24 atoms, 63 k-points, bands at 4 k-points): 27 s on 4 vCPUs (Intel Xeon).", "Our DFT code, r²SCAN DFPT Γ-point phonons, permittivity and Born charges with their ground state (24 atoms, 45 k-points, further k-points of its own for the field's response): 1.9 min on 16 vCPUs (AMD EPYC).", "Our DFT code, r²SCAN DFPT Γ-point phonons with their ground state (24 atoms, 189 k-points): 3.7 min on 16 vCPUs (AMD EPYC).", "pydefect, finite-size charge corrections, 24 runs: 2 to 13 s each on 4 vCPUs, summing to 90 s.", "Its runs, timed or not, include those on the perfect crystal, and the semilocal search for the defect's structures."]}}